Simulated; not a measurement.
{"formula": "La2MnFeO6", "space_group": "C2/m", "property": "orbital make-up of the electronic states", "method": {"name": "r²SCAN+U (U = 1.7 eV on Mn and 2.5 eV on Fe), with Löwdin's projections of the states", "program": "our DFT code", "known_error": "In our tests on eleven compounds of Cr to Ni, VASP's U, which acts on other orbitals than our DFT code's, gave the d states 1 to 9 points more of the valence edge, in one made the lowest empty state another band's, and moved the d states' centre up by up to 0.4 eV and the anion's p down by up to 0.6 in the five where those were compared, while another choice of orbitals often changes a share by 10 to 60% of itself."}, "notes": ["Our DFT code projects the states on free atoms' orbitals, made orthogonal by Löwdin's method, and our own script averages over energy, so counts and shares are approximate.", "A shell's centre is the mean energy of the middle 80% of its filled states, over all its element's atoms, and its marks are the means around their 10% and 90% points. Its count includes its share of the bonds, so a formally empty shell has one too.", "What a shell has below the lowest energy that is counted, as in the 2s bands of N, O and F, is left out, so its count can be short.", "Energies are from the valence-band top, and states are counted down to −12 eV. A shell may have gaps between its marks, so its centre is a mean and needn't be a level. Weight in a distant band can pull a mark far out, and the centre too.", "The U lowers the filled states of the shell that it acts on and raises the empty ones, so these figures depend on its size.", "The shares of the highest filled and the lowest empty state are means over any states that are degenerate with them. Those within 0.3 eV can differ, since a flatter band nearby can outweigh that state.", "The rest of the states lies in shells that aren't named, such as most elements' outer s, or in no orbital, as between the atoms. Most metals' empty p shells aren't projected on, so their neighbours' counts and shares take in part of that weight.", "The d shell of La is wide enough to take in part of the neighbours' states, so its weight in the filled states can be too high.", "The f shell of La is empty in the free atom, so its count is mixed in from other states, and its weight in the filled states depends much on the projection.", "The remaining notes are on the crystal's structure and ground state.", "In our tests on oxides, the gap in r²SCAN with a U missed measured ones by 0.5 eV on average, and was about as often too wide as too narrow.", "r²SCAN+U can choose the wrong magnetic order, or give one to a crystal that really has none.", "With a U, an order of the d orbitals can distort a crystal far more than it really does."], "caution": "The crystal's structure or ground state is in some doubt; see the notes after the results.", "values": {"filled_shells": {"La 5d": {"electrons_per_atom": 1.2, "centre_eV": -4.01, "lower_mark_eV": -6.0, "upper_mark_eV": -2.3}, "La 4f": {"electrons_per_atom": 0.2, "centre_eV": -3.15, "lower_mark_eV": -5.3, "upper_mark_eV": -2.0}, "Mn 3d": {"electrons_per_atom": 4.9, "centre_eV": -4.09, "lower_mark_eV": -6.0, "upper_mark_eV": -1.4}, "Fe 3d": {"electrons_per_atom": 5.6, "centre_eV": -6.66, "lower_mark_eV": -7.8, "upper_mark_eV": -2.7}, "O 2p": {"electrons_per_atom": 5.0, "centre_eV": -3.6, "lower_mark_eV": -5.9, "upper_mark_eV": -1.9}}, "shares_within_0.3_eV_of_the_valence_band_top_percent": {"O 2p": 52, "Mn 3d": 37, "Fe 3d": 4, "La 4f": 1, "La 5d": 1, "the rest": 5}, "shares_within_0.3_eV_of_the_conduction_band_bottom_percent": {"Fe 3d": 38, "Mn 3d": 32, "O 2p": 22, "La 4f": 2, "La 5d": 2, "the rest": 5}, "shares_of_the_highest_filled_state_percent": {"O 2p": 54, "Mn 3d": 36, "Fe 3d": 3, "La 4f": 2, "the rest": 5}, "shares_of_the_lowest_empty_state_percent": {"Fe 3d": 80, "Mn 3d": 12, "O 2p": 2, "La 4f": 2, "La 5d": 2, "the rest": 1}}, "structure": {"cell": {"a": 9.722, "b": 5.462, "c": 5.528, "beta": 123.5}, "sites": [["La", "4i", 0.2524, 0, 0.7612], ["Mn", "2a", 0, 0, 0], ["Fe", "2d", 0, 0.5, 0.5], ["O", "4i", 0.2619, 0, 0.346], ["O", "8j", 0.0465, 0.2461, 0.8026]], "relaxed_in": "r²SCAN+U (U = 1.7 eV on Mn and 2.5 eV on Fe)", "starting_structure": "a calculated one from the Open Quantum Materials Database"}, "ground_state": {"method": "r²SCAN+U", "program": "our DFT code", "energy_above_hull_meV_per_atom": 21, "magnetic_order": "antiferromagnetic"}, "notes_on_the_results": {"notes": ["The remaining notes are on the crystal's structure and ground state.", "The crystal's relaxation began in space group R-3 with 10 atoms in the primitive cell, and didn't keep that symmetry.", "The electrons with a U may settle in several states, and this is the lowest that a search found in this cell."]}, "run_times": {"this_property": ["Our DFT code, r²SCAN+U single point with density of states (20 atoms, 75 k-points, 700-point k-mesh for the density of states, spin-polarised): 89 s on 16 vCPUs (AMD EPYC)."]}}